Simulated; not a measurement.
{"material": "amorphous Hf₀.₈Ti₀.₂O₁.₇₁N₀.₁₉ on GaN", "family": "amorphous insulators on GaN and silicon carbide", "design": {"channel": "GaN", "host": "Hf", "guest": "Ti", "share": 0.2, "nitrogen": 0.1}, "what": "one periodic stack of amorphous Hf₀.₈Ti₀.₂O₁.₇₁N₀.₁₉ and GaN(0001), with two interfaces", "formula": "Ga120Hf29Ti7H18N128O69", "method": "Quenched from the melt with the learned potential PET-MAD, and partly relaxed in r²SCAN with the channel's inner planes held. The barriers use this stack's line-up, HSE06 edges for the channel, and dielectric-dependent PBE0 edges for the vibrating glass. The channel is two mirrored halves, whose backs are capped with hydrogen and face each other across a gap.", "check_against_measurements": {"summary": "Barriers for holes were compared with 18 photoemission values from three groups, mostly of simple oxides on GaN. A change of insulator within one group's values was 0.63 eV off, against 1.03 eV for predicting no change, but among the metal oxides alone it was hardly better than predicting no change. Barriers for electrons failed the same check (1.6 eV off, no better than no change), and oxynitrides, the interface's own dipole and the other properties are unchecked.", "properties": {"barrier for holes": {"bar": "missed, with an error in a change of 0.63 eV, where 0.5 was allowed and predicting no change gives 1.03", "least_change_taken_as_resolved": "0.65 eV"}}, "failed": {"barrier for electrons": "an error in a change of 1.63 eV, against a bar of 0.50 and 1.60 for predicting no change"}}, "known_limit": "Against 12 measured cases on GaN and SiC, ten of this method's conduction edges were within about 0.8 eV, as often high as low. MgO's was about 3 eV too low, and that of an oxide of Al and Ti 1.5 eV too high. So a change in the barrier for electrons between insulators was no better than predicting none.", "caveats": ["By our own rule, a cell is partly crystallised if its cations' strongest Bragg peak is over half a perfect crystal's. Glassy ones have 0.15 to 0.4 of it, and some lie between.", "The hybrid's gaps of these glasses can miss those of real films by about 2 eV either way. Silica's is 9.9 eV against a measured 8.9 (Afanas'ev and Stesmans, 2000), and MgO's barriers on GaN are 2.3 eV for holes and 0.1 for electrons, against a measured 1.2 and 2.8 (Supardan and colleagues, 2019)."], "against_photoemission": "This very pair wasn't compared. In the check's HfO₂ on GaN, the barrier for holes is 0.31 eV above the median of 2 series of measurements (whose values span 1.3 eV). Nitrogen moves the valence edge, and this design may miss by another amount.", "quench_ps": 13.8, "partly_crystallised": false, "strongest_bragg_peak_of_the_cations": 0.359, "barriers_ev": {"electrons": 1.131, "holes": 0.42}, "r2scan_gap_at_one_k_point_ev": 1.866, "largest_force_left_ev_angstrom": 0.082, "structure_from_learned_potential": {"lattice_angstrom": [[9.567, 5.524, 0.0], [-9.567, 5.524, 0.0], [0.0, 0.0, 44.292]], "sites_fractional": [["Ga", 0.0068, 0.5064, 0.6356], ["Ga", 0.1794, 0.8404, 0.6366], ["Ga", 0.0066, 0.0091, 0.6342], ["Ga", 0.1757, 0.3437, 0.6327], ["Ga", 0.3421, 0.6752, 0.6357], ["Ga", 0.3371, 0.1712, 0.6299], ["Ga", 0.5045, 0.5057, 0.6332], ["Ga", 0.6737, 0.8355, 0.6353], ["Ga", 0.5087, 0.0089, 0.631], ["Ga", 0.6723, 0.3395, 0.6314], ["Ga", 0.8426, 0.6723, 0.6348], ["Ga", 0.8418, 0.1715, 0.6302], ["N", 0.1737, 0.6732, 0.6202], ["N", 0.3386, 0.0039, 0.6183], ["N", 0.1704, 0.1742, 0.6184], ["N", 0.3403, 0.5088, 0.6188], ["N", 0.5097, 0.8401, 0.6194], ["N", 0.5049, 0.3391, 0.6182], ["N", 0.6739, 0.669, 0.6196], ["N", 0.8387, 0.0021, 0.619], ["N", 0.6754, 0.1742, 0.6177], ["N", 0.8403, 0.5059, 0.6194], ["N", 0.0107, 0.8421, 0.621], ["N", 0.0077, 0.3418, 0.6189], ["Ga", 0.1679, 0.6677, 0.5759], ["Ga", 0.3329, 0.9991, 0.5744], ["Ga", 0.1662, 0.1674, 0.5744], ["Ga", 0.3343, 0.5016, 0.5749], ["Ga", 0.5012, 0.8332, 0.5753], ["Ga", 0.5009, 0.3347, 0.5743], ["Ga", 0.6679, 0.667, 0.5754], ["Ga", 0.8336, 0.9991, 0.5748], ["Ga", 0.6675, 0.1675, 0.5739], ["Ga", 0.8351, 0.5015, 0.5751], ["Ga", 0.002, 0.8346, 0.576], ["Ga", 0.0016, 0.3357, 0.5747], ["N", 0.0, 0.5, 0.5604], ["N", 0.1667, 0.8333, 0.5604], ["N", 0.0, 0.0, 0.5604], ["N", 0.1667, 0.3333, 0.5604], ["N", 0.3333, 0.6667, 0.5604], ["N", 0.3333, 0.1667, 0.5604], ["N", 0.5, 0.5, 0.5604], ["N", 0.6667, 0.8333, 0.5604], ["N", 0.5, 0.0, 0.5604], ["N", 0.6667, 0.3333, 0.5604], ["N", 0.8333, 0.6667, 0.5604], ["N", 0.8333, 0.1667, 0.5604], ["Ga", 0.0, 0.5, 0.5162], ["Ga", 0.1667, 0.8333, 0.5162], ["Ga", 0.0, 0.0, 0.5162], ["Ga", 0.1667, 0.3333, 0.5162], ["Ga", 0.3333, 0.6667, 0.5162], ["Ga", 0.3333, 0.1667, 0.5162], ["Ga", 0.5, 0.5, 0.5162], ["Ga", 0.6667, 0.8333, 0.5162], ["Ga", 0.5, 0.0, 0.5162], ["Ga", 0.6667, 0.3333, 0.5162], ["Ga", 0.8333, 0.6667, 0.5162], ["Ga", 0.8333, 0.1667, 0.5162], ["N", 0.1667, 0.6667, 0.5017], ["N", 0.3333, 1.0, 0.5017], ["N", 0.1667, 0.1667, 0.5017], ["N", 0.3333, 0.5, 0.5017], ["N", 0.5, 0.8333, 0.5017], ["N", 0.5, 0.3333, 0.5017], ["N", 0.6667, 0.6667, 0.5017], ["N", 0.8333, 1.0, 0.5017], ["N", 0.6667, 0.1667, 0.5017], ["N", 0.8333, 0.5, 0.5017], ["N", 0.0, 0.8333, 0.5017], ["N", 1.0, 0.3333, 0.5017], ["Ga", 0.1667, 0.6667, 0.4576], ["Ga", 0.3333, 1.0, 0.4576], ["Ga", 0.1667, 0.1667, 0.4576], ["Ga", 0.3333, 0.5, 0.4576], ["Ga", 0.5, 0.8333, 0.4576], ["Ga", 0.5, 0.3333, 0.4576], ["Ga", 0.6667, 0.6667, 0.4576], ["Ga", 0.8333, 1.0, 0.4576], ["Ga", 0.6667, 0.1667, 0.4576], ["Ga", 0.8333, 0.5, 0.4576], ["Ga", 0.0, 0.8333, 0.4576], ["Ga", 1.0, 0.3333, 0.4576], ["N", 0.0, 0.5, 0.4431], ["N", 0.1667, 0.8333, 0.4431], ["N", 0.0, 0.0, 0.4431], ["N", 0.1667, 0.3333, 0.4431], ["N", 0.3333, 0.6667, 0.4431], ["N", 0.3333, 0.1667, 0.4431], ["N", 0.5, 0.5, 0.4431], ["N", 0.6667, 0.8333, 0.4431], ["N", 0.5, 0.0, 0.4431], ["N", 0.6667, 0.3333, 0.4431], ["N", 0.8333, 0.6667, 0.4431], ["N", 0.8333, 0.1667, 0.4431], ["Ga", 0.0, 0.5, 0.3989], ["Ga", 0.1667, 0.8333, 0.3989], ["Ga", 0.0, 0.0, 0.3989], ["Ga", 0.1667, 0.3333, 0.3989], ["Ga", 0.3333, 0.6667, 0.3989], ["Ga", 0.3333, 0.1667, 0.3989], ["Ga", 0.5, 0.5, 0.3989], ["Ga", 0.6667, 0.8333, 0.3989], ["Ga", 0.5, 0.0, 0.3989], ["Ga", 0.6667, 0.3333, 0.3989], ["Ga", 0.8333, 0.6667, 0.3989], ["Ga", 0.8333, 0.1667, 0.3989], ["N", 0.1667, 0.6667, 0.3845], ["N", 0.3333, 1.0, 0.3845], ["N", 0.1667, 0.1667, 0.3845], ["N", 0.3333, 0.5, 0.3845], ["N", 0.5, 0.8333, 0.3845], ["N", 0.5, 0.3333, 0.3845], ["N", 0.6667, 0.6667, 0.3845], ["N", 0.8333, 1.0, 0.3845], ["N", 0.6667, 0.1667, 0.3845], ["N", 0.8333, 0.5, 0.3845], ["N", 0.0, 0.8333, 0.3845], ["N", 1.0, 0.3333, 0.3845], ["H", 0.3333, 1.0, 0.3614], ["H", 0.1667, 0.1667, 0.3614], ["H", 0.3333, 0.5, 0.3614], ["H", 0.5, 0.8333, 0.3614], ["H", 0.6667, 0.6667, 0.3614], ["H", 0.6667, 0.1667, 0.3614], ["H", 0.8333, 0.5, 0.3614], ["H", 0.0, 0.8333, 0.3614], ["H", 1.0, 0.3333, 0.3614], ["Ga", 0.9931, 0.4962, 0.0074], ["Ga", 0.1624, 0.832, 0.9987], ["Ga", 0.9848, 0.9889, 0.9985], ["Ga", 0.1661, 0.3297, 0.0015], ["Ga", 0.3262, 0.6628, 0.0034], ["Ga", 0.3295, 0.1654, 0.9999], ["Ga", 0.4942, 0.499, 0.999], ["Ga", 0.6564, 0.8274, 0.0004], ["Ga", 0.4932, 0.9947, 0.9996], ["Ga", 0.6597, 0.3238, 0.9996], ["Ga", 0.8312, 0.6599, 0.0005], ["Ga", 0.8253, 0.1614, 0.9998], ["N", 0.1586, 0.6653, 0.0153], ["N", 0.3281, 0.9973, 0.0139], ["N", 0.1563, 0.1565, 0.014], ["N", 0.329, 0.4964, 0.0158], ["N", 0.4929, 0.8302, 0.0155], ["N", 0.4984, 0.3344, 0.0139], ["N", 0.6639, 0.6624, 0.0135], ["N", 0.8242, 0.9942, 0.0145], ["N", 0.66, 0.159, 0.015], ["N", 0.824, 0.4898, 0.0158], ["N", 0.9965, 0.8312, 0.0139], ["N", 0.9966, 0.3296, 0.0143], ["Ga", 0.1668, 0.6683, 0.0598], ["Ga", 0.3331, 1.0, 0.0582], ["Ga", 0.1652, 0.1642, 0.0583], ["Ga", 0.3335, 0.4992, 0.0594], ["Ga", 0.5003, 0.8344, 0.0591], ["Ga", 0.5001, 0.3339, 0.0582], ["Ga", 0.6661, 0.666, 0.0582], ["Ga", 0.8326, 0.9991, 0.0585], ["Ga", 0.6658, 0.1656, 0.0586], ["Ga", 0.8304, 0.4985, 0.0598], ["Ga", 0.0002, 0.8341, 0.0582], ["Ga", 0.9996, 0.3312, 0.0594], ["N", 0.0, 0.5, 0.0731], ["N", 0.1667, 0.8333, 0.0731], ["N", 0.0, 0.0, 0.0731], ["N", 0.1667, 0.3333, 0.0731], ["N", 0.3333, 0.6667, 0.0731], ["N", 0.3333, 0.1667, 0.0731], ["N", 0.5, 0.5, 0.0731], ["N", 0.6667, 0.8333, 0.0731], ["N", 0.5, 0.0, 0.0731], ["N", 0.6667, 0.3333, 0.0731], ["N", 0.8333, 0.6667, 0.0731], ["N", 0.8333, 0.1667, 0.0731], ["Ga", 0.0, 0.5, 0.1173], ["Ga", 0.1667, 0.8333, 0.1173], ["Ga", 0.0, 0.0, 0.1173], ["Ga", 0.1667, 0.3333, 0.1173], ["Ga", 0.3333, 0.6667, 0.1173], ["Ga", 0.3333, 0.1667, 0.1173], ["Ga", 0.5, 0.5, 0.1173], ["Ga", 0.6667, 0.8333, 0.1173], ["Ga", 0.5, 0.0, 0.1173], ["Ga", 0.6667, 0.3333, 0.1173], ["Ga", 0.8333, 0.6667, 0.1173], ["Ga", 0.8333, 0.1667, 0.1173], ["N", 0.1667, 0.6667, 0.1317], ["N", 0.3333, 1.0, 0.1317], ["N", 0.1667, 0.1667, 0.1317], ["N", 0.3333, 0.5, 0.1317], ["N", 0.5, 0.8333, 0.1317], ["N", 0.5, 0.3333, 0.1317], ["N", 0.6667, 0.6667, 0.1317], ["N", 0.8333, 1.0, 0.1317], ["N", 0.6667, 0.1667, 0.1317], ["N", 0.8333, 0.5, 0.1317], ["N", 0.0, 0.8333, 0.1317], ["N", 1.0, 0.3333, 0.1317], ["Ga", 0.1667, 0.6667, 0.1759], ["Ga", 0.3333, 1.0, 0.1759], ["Ga", 0.1667, 0.1667, 0.1759], ["Ga", 0.3333, 0.5, 0.1759], ["Ga", 0.5, 0.8333, 0.1759], ["Ga", 0.5, 0.3333, 0.1759], ["Ga", 0.6667, 0.6667, 0.1759], ["Ga", 0.8333, 1.0, 0.1759], ["Ga", 0.6667, 0.1667, 0.1759], ["Ga", 0.8333, 0.5, 0.1759], ["Ga", 0.0, 0.8333, 0.1759], ["Ga", 1.0, 0.3333, 0.1759], ["N", 0.0, 0.5, 0.1904], ["N", 0.1667, 0.8333, 0.1904], ["N", 0.0, 0.0, 0.1904], ["N", 0.1667, 0.3333, 0.1904], ["N", 0.3333, 0.6667, 0.1904], ["N", 0.3333, 0.1667, 0.1904], ["N", 0.5, 0.5, 0.1904], ["N", 0.6667, 0.8333, 0.1904], ["N", 0.5, 0.0, 0.1904], ["N", 0.6667, 0.3333, 0.1904], ["N", 0.8333, 0.6667, 0.1904], ["N", 0.8333, 0.1667, 0.1904], ["Ga", 0.0, 0.5, 0.2345], ["Ga", 0.1667, 0.8333, 0.2345], ["Ga", 0.0, 0.0, 0.2345], ["Ga", 0.1667, 0.3333, 0.2345], ["Ga", 0.3333, 0.6667, 0.2345], ["Ga", 0.3333, 0.1667, 0.2345], ["Ga", 0.5, 0.5, 0.2345], ["Ga", 0.6667, 0.8333, 0.2345], ["Ga", 0.5, 0.0, 0.2345], ["Ga", 0.6667, 0.3333, 0.2345], ["Ga", 0.8333, 0.6667, 0.2345], ["Ga", 0.8333, 0.1667, 0.2345], ["N", 0.1667, 0.6667, 0.249], ["N", 0.3333, 1.0, 0.249], ["N", 0.1667, 0.1667, 0.249], ["N", 0.3333, 0.5, 0.249], ["N", 0.5, 0.8333, 0.249], ["N", 0.5, 0.3333, 0.249], ["N", 0.6667, 0.6667, 0.249], ["N", 0.8333, 1.0, 0.249], ["N", 0.6667, 0.1667, 0.249], ["N", 0.8333, 0.5, 0.249], ["N", 0.0, 0.8333, 0.249], ["N", 1.0, 0.3333, 0.249], ["H", 0.3333, 1.0, 0.272], ["H", 0.1667, 0.1667, 0.272], ["H", 0.3333, 0.5, 0.272], ["H", 0.5, 0.8333, 0.272], ["H", 0.6667, 0.6667, 0.272], ["H", 0.6667, 0.1667, 0.272], ["H", 0.8333, 0.5, 0.272], ["H", 0.0, 0.8333, 0.272], ["H", 1.0, 0.3333, 0.272], ["O", 0.5647, 0.8428, 0.8413], ["O", 0.1706, 0.985, 0.8426], ["O", 0.6543, 0.3234, 0.6736], ["Ti", 0.2344, 0.1655, 0.823], ["O", 0.621, 0.2922, 0.7295], ["O", 0.6381, 0.1374, 0.7772], ["O", 0.6642, 0.2864, 0.9592], ["Hf", 0.351, 0.5303, 0.7033], ["N", 0.1685, 0.6535, 0.7357], ["O", 0.7233, 0.4703, 0.7924], ["O", 0.4839, 0.9912, 0.9573], ["O", 0.8974, 0.8255, 0.7934], ["Hf", 0.748, 0.0527, 0.7552], ["O", 0.6299, 0.6747, 0.8055], ["O", 0.9344, 0.9698, 0.956], ["O", 0.823, 0.9327, 0.7352], ["O", 0.8745, 0.6863, 0.6767], ["N", 0.8813, 0.2437, 0.7297], ["O", 0.4838, 0.4836, 0.6752], ["Ti", 0.721, 0.4668, 0.75], ["O", 0.383, 0.7789, 0.9074], ["Hf", 0.4365, 0.6949, 0.8685], ["Hf", 0.0639, 0.0108, 0.8788], ["O", 0.8534, 0.1789, 0.6724], ["O", 0.412, 0.4019, 0.7265], ["Ti", 0.4595, 0.1067, 0.7657], ["Hf", 0.8449, 0.4313, 0.8273], ["O", 0.6263, 0.8912, 0.7846], ["O", 0.1713, 0.1743, 0.9099], ["Hf", 0.6458, 0.5672, 0.8852], ["Hf", 0.0247, 0.8039, 0.8228], ["O", 0.1802, 0.2846, 0.7987], ["Ti", 0.2599, 0.7766, 0.7684], ["O", 0.5189, 0.3881, 0.9044], ["Hf", 0.0068, 0.1715, 0.9371], ["O", 0.3954, 0.9854, 0.7965], ["Hf", 0.7975, 0.7739, 0.7061], ["O", 0.4683, 0.0272, 0.8572], ["Hf", 0.178, 0.0161, 0.7009], ["O", 0.1839, 0.0688, 0.7829], ["O", 0.1711, 0.8308, 0.9566], ["O", 0.172, 0.397, 0.7325], ["Hf", 0.1014, 0.4858, 0.8862], ["O", 0.3469, 0.144, 0.7289], ["Hf", 0.2883, 0.2794, 0.7599], ["O", 0.7107, 0.2553, 0.8963], ["Hf", 0.9911, 0.7265, 0.9276], ["O", 0.8354, 0.1626, 0.9585], ["O", 0.3072, 0.6598, 0.9625], ["Hf", 0.5755, 0.0254, 0.8218], ["O", 0.4587, 0.1114, 0.9113], ["O", 0.4574, 0.5098, 0.9574], ["O", 0.9069, 0.0699, 0.7864], ["Hf", 0.0255, 0.4413, 0.7493], ["O", 0.1796, 0.3619, 0.6754], ["O", 0.4193, 0.4803, 0.7828], ["O", 0.989, 0.2963, 0.9076], ["Ti", 0.4167, 0.6433, 0.9364], ["Hf", 0.344, 0.3257, 0.9312], ["Hf", 0.4025, 0.867, 0.6997], ["O", 0.5249, 0.0341, 0.6729], ["O", 0.8746, 0.6402, 0.9625], ["Hf", 0.532, 0.2235, 0.869], ["O", 0.0322, 0.0485, 0.6768], ["O", 0.6695, 0.2385, 0.8349], ["O", 0.1706, 0.3133, 0.96], ["O", 0.2983, 0.5029, 0.9096], ["Hf", 0.7645, 0.8824, 0.8181], ["N", 0.7956, 0.077, 0.837], ["Ti", 0.4907, 0.6762, 0.7765], ["O", 0.3307, 0.1721, 0.672], ["Hf", 0.4842, 0.3144, 0.6975], ["O", 0.0945, 0.1692, 0.8489], ["O", 0.0062, 0.5202, 0.6769], ["O", 0.7047, 0.8214, 0.6753], ["O", 0.1144, 0.7619, 0.7892], ["Ti", 0.6336, 0.1525, 0.9331], ["Hf", 0.7087, 0.1935, 0.6976], ["O", 0.6148, 0.0102, 0.7206], ["O", 0.6963, 0.5962, 0.7319], ["O", 0.9605, 0.6249, 0.8421], ["Hf", 0.8206, 0.1662, 0.8794], ["O", 0.6162, 0.7994, 0.9595], ["Hf", 0.9919, 0.2386, 0.8189], ["O", 0.6882, 0.4653, 0.8531], ["O", 0.3482, 0.1981, 0.9597], ["O", 0.9055, 0.0324, 0.8986], ["O", 0.3662, 0.9291, 0.7415], ["O", 0.8937, 0.5166, 0.737], ["Hf", 0.3294, 0.9143, 0.924], ["O", 0.451, 0.267, 0.7811], ["O", 0.4703, 0.677, 0.7356], ["N", 0.211, 0.8583, 0.6811], ["Hf", 0.5424, 0.4563, 0.8144], ["O", 0.0347, 0.5936, 0.909], ["N", 0.0138, 0.848, 0.7249], ["Hf", 0.7446, 0.8734, 0.9244], ["O", 0.6812, 0.0145, 0.9119], ["O", 0.8217, 0.7324, 0.9082], ["Hf", 0.0255, 0.2189, 0.701], ["O", 0.1108, 0.1397, 0.7313], ["O", 0.5781, 0.7071, 0.9037], ["Hf", 0.9987, 0.9623, 0.7601], ["O", 0.8948, 0.8643, 0.8506], ["N", 0.4039, 0.2718, 0.841], ["O", 0.9591, 0.3852, 0.7924], ["N", 0.368, 0.6918, 0.6779], ["O", 0.1415, 0.9019, 0.903], ["N", 0.9571, 0.3583, 0.8529], ["Hf", 0.0411, 0.6785, 0.7033], ["O", 0.5092, 0.5622, 0.8551], ["O", 0.244, 0.599, 0.8559], ["O", 0.3438, 0.6921, 0.789]]}, "structure_after_r2scan": {"lattice_angstrom": [[9.567, 5.524, 0.0], [-9.567, 5.524, 0.0], [0.0, 0.0, 44.292]], "sites_fractional": [["Ga", 0.0066, 0.5056, 0.6351], ["Ga", 0.1791, 0.8388, 0.6369], ["Ga", 0.0066, 0.0081, 0.6342], ["Ga", 0.1747, 0.3421, 0.6325], ["Ga", 0.3415, 0.6739, 0.6354], ["Ga", 0.3369, 0.1702, 0.6301], ["Ga", 0.5038, 0.5039, 0.6331], ["Ga", 0.6737, 0.8344, 0.6352], ["Ga", 0.5081, 0.007, 0.6309], ["Ga", 0.6716, 0.3382, 0.6315], ["Ga", 0.8418, 0.6709, 0.6348], ["Ga", 0.8414, 0.1708, 0.6302], ["N", 0.1736, 0.6725, 0.6199], ["N", 0.3384, 0.0031, 0.6183], ["N", 0.1706, 0.1732, 0.6182], ["N", 0.3399, 0.5073, 0.6187], ["N", 0.51, 0.8392, 0.6192], ["N", 0.5045, 0.3378, 0.618], ["N", 0.6735, 0.6679, 0.6196], ["N", 0.8388, 0.0016, 0.619], ["N", 0.675, 0.1731, 0.6177], ["N", 0.8395, 0.5047, 0.6193], ["N", 0.0101, 0.8409, 0.621], ["N", 0.0073, 0.3407, 0.6186], ["Ga", 0.1679, 0.6679, 0.5759], ["Ga", 0.3328, 0.9989, 0.5746], ["Ga", 0.1662, 0.1674, 0.5745], ["Ga", 0.3343, 0.5015, 0.575], ["Ga", 0.5013, 0.8332, 0.5753], ["Ga", 0.5008, 0.3346, 0.5743], ["Ga", 0.6679, 0.6669, 0.5755], ["Ga", 0.8336, 0.999, 0.575], ["Ga", 0.6675, 0.1675, 0.574], ["Ga", 0.8349, 0.5014, 0.5752], ["Ga", 0.002, 0.8345, 0.5761], ["Ga", 0.0016, 0.3356, 0.5748], ["N", 0.0, 0.5, 0.5604], ["N", 0.1667, 0.8333, 0.5604], ["N", 0.0, 0.0, 0.5604], ["N", 0.1667, 0.3333, 0.5604], ["N", 0.3333, 0.6667, 0.5604], ["N", 0.3333, 0.1667, 0.5604], ["N", 0.5, 0.5, 0.5604], ["N", 0.6667, 0.8333, 0.5604], ["N", 0.5, 0.0, 0.5604], ["N", 0.6667, 0.3333, 0.5604], ["N", 0.8333, 0.6667, 0.5604], ["N", 0.8333, 0.1667, 0.5604], ["Ga", 0.0, 0.5, 0.5162], ["Ga", 0.1667, 0.8333, 0.5162], ["Ga", 0.0, 0.0, 0.5162], ["Ga", 0.1667, 0.3333, 0.5162], ["Ga", 0.3333, 0.6667, 0.5162], ["Ga", 0.3333, 0.1667, 0.5162], ["Ga", 0.5, 0.5, 0.5162], ["Ga", 0.6667, 0.8333, 0.5162], ["Ga", 0.5, 0.0, 0.5162], ["Ga", 0.6667, 0.3333, 0.5162], ["Ga", 0.8333, 0.6667, 0.5162], ["Ga", 0.8333, 0.1667, 0.5162], ["N", 0.1667, 0.6667, 0.5017], ["N", 0.3333, 1.0, 0.5017], ["N", 0.1667, 0.1667, 0.5017], ["N", 0.3333, 0.5, 0.5017], ["N", 0.5, 0.8333, 0.5017], ["N", 0.5, 0.3333, 0.5017], ["N", 0.6667, 0.6667, 0.5017], ["N", 0.8333, 1.0, 0.5017], ["N", 0.6667, 0.1667, 0.5017], ["N", 0.8333, 0.5, 0.5017], ["N", 0.0, 0.8333, 0.5017], ["N", 1.0, 0.3333, 0.5017], ["Ga", 0.1667, 0.6667, 0.4576], ["Ga", 0.3333, 1.0, 0.4576], ["Ga", 0.1667, 0.1667, 0.4576], ["Ga", 0.3333, 0.5, 0.4576], ["Ga", 0.5, 0.8333, 0.4576], ["Ga", 0.5, 0.3333, 0.4576], ["Ga", 0.6667, 0.6667, 0.4576], ["Ga", 0.8333, 1.0, 0.4576], ["Ga", 0.6667, 0.1667, 0.4576], ["Ga", 0.8333, 0.5, 0.4576], ["Ga", 0.0, 0.8333, 0.4576], ["Ga", 1.0, 0.3333, 0.4576], ["N", 0.0, 0.5, 0.4431], ["N", 0.1667, 0.8333, 0.4431], ["N", 0.0, 0.0, 0.4431], ["N", 0.1667, 0.3333, 0.4431], ["N", 0.3333, 0.6667, 0.4431], ["N", 0.3333, 0.1667, 0.4431], ["N", 0.5, 0.5, 0.4431], ["N", 0.6667, 0.8333, 0.4431], ["N", 0.5, 0.0, 0.4431], ["N", 0.6667, 0.3333, 0.4431], ["N", 0.8333, 0.6667, 0.4431], ["N", 0.8333, 0.1667, 0.4431], ["Ga", 0.0, 0.5, 0.3989], ["Ga", 0.1667, 0.8333, 0.3989], ["Ga", 0.0, 0.0, 0.3989], ["Ga", 0.1667, 0.3333, 0.3989], ["Ga", 0.3333, 0.6667, 0.3989], ["Ga", 0.3333, 0.1667, 0.3989], ["Ga", 0.5, 0.5, 0.3989], ["Ga", 0.6667, 0.8333, 0.3989], ["Ga", 0.5, 0.0, 0.3989], ["Ga", 0.6667, 0.3333, 0.3989], ["Ga", 0.8333, 0.6667, 0.3989], ["Ga", 0.8333, 0.1667, 0.3989], ["N", 0.1667, 0.6667, 0.3845], ["N", 0.3333, 1.0, 0.3845], ["N", 0.1667, 0.1667, 0.3845], ["N", 0.3333, 0.5, 0.3845], ["N", 0.5, 0.8333, 0.3845], ["N", 0.5, 0.3333, 0.3845], ["N", 0.6667, 0.6667, 0.3845], ["N", 0.8333, 1.0, 0.3845], ["N", 0.6667, 0.1667, 0.3845], ["N", 0.8333, 0.5, 0.3845], ["N", 0.0, 0.8333, 0.3845], ["N", 1.0, 0.3333, 0.3845], ["H", 0.3333, 1.0, 0.3614], ["H", 0.1667, 0.1667, 0.3614], ["H", 0.3333, 0.5, 0.3614], ["H", 0.5, 0.8333, 0.3614], ["H", 0.6667, 0.6667, 0.3614], ["H", 0.6667, 0.1667, 0.3614], ["H", 0.8333, 0.5, 0.3614], ["H", 0.0, 0.8333, 0.3614], ["H", 1.0, 0.3333, 0.3614], ["Ga", 0.9922, 0.496, 0.0067], ["Ga", 0.1607, 0.8307, 0.9985], ["Ga", 0.9836, 0.9878, 0.9981], ["Ga", 0.1649, 0.329, 0.0011], ["Ga", 0.325, 0.6619, 0.0028], ["Ga", 0.3279, 0.1643, 0.9995], ["Ga", 0.493, 0.498, 0.9984], ["Ga", 0.6552, 0.8265, 0.0003], ["Ga", 0.4914, 0.9936, 0.9992], ["Ga", 0.6588, 0.3229, 0.9988], ["Ga", 0.8298, 0.6583, 0.0005], ["Ga", 0.8243, 0.1604, 0.9997], ["N", 0.158, 0.6647, 0.0153], ["N", 0.3268, 0.9964, 0.0138], ["N", 0.1553, 0.1561, 0.0139], ["N", 0.3283, 0.4959, 0.0155], ["N", 0.4916, 0.8294, 0.0153], ["N", 0.4972, 0.3334, 0.0136], ["N", 0.6626, 0.6614, 0.0135], ["N", 0.8231, 0.9931, 0.0146], ["N", 0.6586, 0.158, 0.0147], ["N", 0.8228, 0.4881, 0.0158], ["N", 0.9952, 0.83, 0.014], ["N", 0.9959, 0.3295, 0.0143], ["Ga", 0.1667, 0.6682, 0.0595], ["Ga", 0.3329, 0.9999, 0.058], ["Ga", 0.165, 0.1641, 0.058], ["Ga", 0.3334, 0.4992, 0.059], ["Ga", 0.5, 0.8343, 0.0589], ["Ga", 0.5001, 0.3339, 0.0578], ["Ga", 0.6658, 0.6658, 0.058], ["Ga", 0.8324, 0.999, 0.0583], ["Ga", 0.6654, 0.1654, 0.0583], ["Ga", 0.8302, 0.4982, 0.0596], ["Ga", 0.0001, 0.8341, 0.058], ["Ga", 0.9996, 0.3314, 0.0591], ["N", 0.0, 0.5, 0.0731], ["N", 0.1667, 0.8333, 0.0731], ["N", 0.0, 0.0, 0.0731], ["N", 0.1667, 0.3333, 0.0731], ["N", 0.3333, 0.6667, 0.0731], ["N", 0.3333, 0.1667, 0.0731], ["N", 0.5, 0.5, 0.0731], ["N", 0.6667, 0.8333, 0.0731], ["N", 0.5, 0.0, 0.0731], ["N", 0.6667, 0.3333, 0.0731], ["N", 0.8333, 0.6667, 0.0731], ["N", 0.8333, 0.1667, 0.0731], ["Ga", 0.0, 0.5, 0.1173], ["Ga", 0.1667, 0.8333, 0.1173], ["Ga", 0.0, 0.0, 0.1173], ["Ga", 0.1667, 0.3333, 0.1173], ["Ga", 0.3333, 0.6667, 0.1173], ["Ga", 0.3333, 0.1667, 0.1173], ["Ga", 0.5, 0.5, 0.1173], ["Ga", 0.6667, 0.8333, 0.1173], ["Ga", 0.5, 0.0, 0.1173], ["Ga", 0.6667, 0.3333, 0.1173], ["Ga", 0.8333, 0.6667, 0.1173], ["Ga", 0.8333, 0.1667, 0.1173], ["N", 0.1667, 0.6667, 0.1317], ["N", 0.3333, 1.0, 0.1317], ["N", 0.1667, 0.1667, 0.1317], ["N", 0.3333, 0.5, 0.1317], ["N", 0.5, 0.8333, 0.1317], ["N", 0.5, 0.3333, 0.1317], ["N", 0.6667, 0.6667, 0.1317], ["N", 0.8333, 1.0, 0.1317], ["N", 0.6667, 0.1667, 0.1317], ["N", 0.8333, 0.5, 0.1317], ["N", 0.0, 0.8333, 0.1317], ["N", 1.0, 0.3333, 0.1317], ["Ga", 0.1667, 0.6667, 0.1759], ["Ga", 0.3333, 1.0, 0.1759], ["Ga", 0.1667, 0.1667, 0.1759], ["Ga", 0.3333, 0.5, 0.1759], ["Ga", 0.5, 0.8333, 0.1759], ["Ga", 0.5, 0.3333, 0.1759], ["Ga", 0.6667, 0.6667, 0.1759], ["Ga", 0.8333, 1.0, 0.1759], ["Ga", 0.6667, 0.1667, 0.1759], ["Ga", 0.8333, 0.5, 0.1759], ["Ga", 0.0, 0.8333, 0.1759], ["Ga", 1.0, 0.3333, 0.1759], ["N", 0.0, 0.5, 0.1904], ["N", 0.1667, 0.8333, 0.1904], ["N", 0.0, 0.0, 0.1904], ["N", 0.1667, 0.3333, 0.1904], ["N", 0.3333, 0.6667, 0.1904], ["N", 0.3333, 0.1667, 0.1904], ["N", 0.5, 0.5, 0.1904], ["N", 0.6667, 0.8333, 0.1904], ["N", 0.5, 0.0, 0.1904], ["N", 0.6667, 0.3333, 0.1904], ["N", 0.8333, 0.6667, 0.1904], ["N", 0.8333, 0.1667, 0.1904], ["Ga", 0.0, 0.5, 0.2345], ["Ga", 0.1667, 0.8333, 0.2345], ["Ga", 0.0, 0.0, 0.2345], ["Ga", 0.1667, 0.3333, 0.2345], ["Ga", 0.3333, 0.6667, 0.2345], ["Ga", 0.3333, 0.1667, 0.2345], ["Ga", 0.5, 0.5, 0.2345], ["Ga", 0.6667, 0.8333, 0.2345], ["Ga", 0.5, 0.0, 0.2345], ["Ga", 0.6667, 0.3333, 0.2345], ["Ga", 0.8333, 0.6667, 0.2345], ["Ga", 0.8333, 0.1667, 0.2345], ["N", 0.1667, 0.6667, 0.249], ["N", 0.3333, 1.0, 0.249], ["N", 0.1667, 0.1667, 0.249], ["N", 0.3333, 0.5, 0.249], ["N", 0.5, 0.8333, 0.249], ["N", 0.5, 0.3333, 0.249], ["N", 0.6667, 0.6667, 0.249], ["N", 0.8333, 1.0, 0.249], ["N", 0.6667, 0.1667, 0.249], ["N", 0.8333, 0.5, 0.249], ["N", 0.0, 0.8333, 0.249], ["N", 1.0, 0.3333, 0.249], ["H", 0.3333, 1.0, 0.272], ["H", 0.1667, 0.1667, 0.272], ["H", 0.3333, 0.5, 0.272], ["H", 0.5, 0.8333, 0.272], ["H", 0.6667, 0.6667, 0.272], ["H", 0.6667, 0.1667, 0.272], ["H", 0.8333, 0.5, 0.272], ["H", 0.0, 0.8333, 0.272], ["H", 1.0, 0.3333, 0.272], ["O", 0.5561, 0.8363, 0.8408], ["O", 0.1622, 0.9795, 0.8429], ["O", 0.6503, 0.3176, 0.6732], ["Ti", 0.2261, 0.1592, 0.8234], ["O", 0.6185, 0.2859, 0.7292], ["O", 0.6359, 0.1341, 0.7769], ["O", 0.6602, 0.2845, 0.9586], ["Hf", 0.3456, 0.5249, 0.7029], ["N", 0.1611, 0.6479, 0.7363], ["O", 0.7241, 0.4713, 0.7924], ["O", 0.4767, 0.9868, 0.9572], ["O", 0.894, 0.8245, 0.7937], ["Hf", 0.7451, 0.0474, 0.7554], ["O", 0.6251, 0.6706, 0.8045], ["O", 0.9319, 0.9664, 0.956], ["O", 0.8202, 0.9273, 0.7353], ["O", 0.8699, 0.6812, 0.6766], ["N", 0.8768, 0.2386, 0.7296], ["O", 0.4806, 0.4792, 0.6747], ["Ti", 0.7163, 0.4594, 0.7501], ["O", 0.3755, 0.7731, 0.907], ["Hf", 0.4306, 0.6895, 0.8681], ["Hf", 0.0563, 0.005, 0.879], ["O", 0.8522, 0.1784, 0.6722], ["O", 0.4033, 0.3967, 0.7259], ["Ti", 0.4587, 0.1071, 0.7653], ["Hf", 0.8374, 0.4253, 0.8271], ["O", 0.6208, 0.8863, 0.7845], ["O", 0.1667, 0.1693, 0.9097], ["Hf", 0.6399, 0.562, 0.8849], ["Hf", 0.017, 0.7977, 0.8234], ["O", 0.1728, 0.2804, 0.7986], ["Ti", 0.2517, 0.7738, 0.7677], ["O", 0.5109, 0.3806, 0.9033], ["Hf", 0.0036, 0.1688, 0.937], ["O", 0.393, 0.9895, 0.7963], ["Hf", 0.7939, 0.7685, 0.7063], ["O", 0.4599, 0.0217, 0.8569], ["Hf", 0.1778, 0.0142, 0.701], ["O", 0.1866, 0.0717, 0.7824], ["O", 0.1651, 0.8259, 0.9566], ["O", 0.164, 0.3934, 0.7315], ["Hf", 0.0919, 0.4796, 0.8853], ["O", 0.3463, 0.1421, 0.7287], ["Hf", 0.2858, 0.2781, 0.7605], ["O", 0.7025, 0.2491, 0.8959], ["Hf", 0.9845, 0.7206, 0.9275], ["O", 0.8361, 0.1614, 0.9587], ["O", 0.302, 0.6547, 0.9622], ["Hf", 0.5687, 0.0213, 0.8216], ["O", 0.4509, 0.105, 0.911], ["O", 0.4559, 0.5056, 0.957], ["O", 0.9027, 0.0659, 0.7864], ["Hf", 0.0183, 0.4348, 0.7497], ["O", 0.1772, 0.358, 0.6748], ["O", 0.4115, 0.4783, 0.7829], ["O", 0.9863, 0.2921, 0.9072], ["Ti", 0.4112, 0.6374, 0.936], ["Hf", 0.3395, 0.3207, 0.9308], ["Hf", 0.4048, 0.8627, 0.7002], ["O", 0.5233, 0.027, 0.6726], ["O", 0.8703, 0.6337, 0.9627], ["Hf", 0.5244, 0.2183, 0.8684], ["O", 0.0334, 0.0477, 0.6764], ["O", 0.6614, 0.2336, 0.8344], ["O", 0.1676, 0.3103, 0.9598], ["O", 0.2959, 0.4967, 0.9096], ["Hf", 0.7586, 0.8768, 0.8183], ["N", 0.7879, 0.0709, 0.837], ["Ti", 0.4829, 0.674, 0.7765], ["O", 0.3306, 0.1697, 0.6719], ["Hf", 0.4821, 0.3121, 0.698], ["O", 0.0851, 0.1625, 0.8492], ["O", 0.0073, 0.5213, 0.6761], ["O", 0.7051, 0.8195, 0.6752], ["O", 0.1103, 0.7705, 0.7886], ["Ti", 0.6244, 0.1479, 0.9325], ["Hf", 0.7051, 0.1882, 0.6977], ["O", 0.6126, 0.0042, 0.7206], ["O", 0.6895, 0.5853, 0.7308], ["O", 0.9568, 0.6177, 0.8417], ["Hf", 0.8145, 0.1607, 0.8795], ["O", 0.6129, 0.7955, 0.9597], ["Hf", 0.9854, 0.2326, 0.819], ["O", 0.6816, 0.4612, 0.8527], ["O", 0.3434, 0.1924, 0.9593], ["O", 0.8984, 0.0273, 0.8988], ["O", 0.362, 0.9249, 0.7413], ["O", 0.8878, 0.5084, 0.7363], ["Hf", 0.3223, 0.9083, 0.9239], ["O", 0.4596, 0.2761, 0.779], ["O", 0.4624, 0.6746, 0.7354], ["N", 0.2093, 0.8552, 0.6812], ["Hf", 0.5392, 0.4558, 0.8138], ["O", 0.0241, 0.5866, 0.9082], ["N", 0.0104, 0.845, 0.7245], ["Hf", 0.7387, 0.8688, 0.9245], ["O", 0.6744, 0.0113, 0.9128], ["O", 0.8154, 0.7272, 0.9085], ["Hf", 0.0239, 0.216, 0.7012], ["O", 0.1093, 0.1366, 0.7314], ["O", 0.5727, 0.7039, 0.9035], ["Hf", 0.9972, 0.9595, 0.7604], ["O", 0.8863, 0.8561, 0.8512], ["N", 0.3983, 0.2667, 0.8394], ["O", 0.9506, 0.3787, 0.7925], ["N", 0.3655, 0.6885, 0.6773], ["O", 0.1349, 0.8949, 0.903], ["N", 0.9482, 0.3504, 0.853], ["Hf", 0.0377, 0.6756, 0.7033], ["O", 0.5055, 0.559, 0.8547], ["O", 0.2383, 0.5896, 0.8556], ["O", 0.3378, 0.692, 0.7889]]}, "definitions": "The barrier for holes is the channel's valence edge less the insulator's, and that for electrons is the insulator's conduction edge less the channel's. By our own rule, the glass's valence edge passes over one filled level for every 20 anions, which in oxides usually puts it 0.2 to 0.7 eV under the highest, and with nitrogen can put it further. Its conduction edge passes over up to as many empty levels that are spread over fewer than ten atoms.", "run_times": ["r²SCAN and HSE06 on the channel's crystal (4 atoms): 11 s on 16 vCPUs (Intel Xeon).", "melt, quench and vibrations of the glass with PET-MAD, 6 runs (102 atoms): 1,681 to 1,885 s each on 4 vCPUs (AMD EPYC).", "r²SCAN relaxation of the glass in the DFT code, 6 runs (102 atoms): 253 to 744 s each on 16 vCPUs (AMD EPYC, Intel Xeon).", "levels of the glass in the DFT code, once with HSE06 and twice with dielectric-dependent PBE0, 6 runs (102 atoms): 489 to 1,122 s each on 16 vCPUs (AMD EPYC, Intel Xeon).", "melt and quench of the insulator on the channel with PET-MAD, 10 runs (281 atoms): 656 to 2,277 s each on 16 vCPUs (AMD EPYC, Intel Xeon).", "r²SCAN relaxation of the stack in the DFT code, 10 runs (371 atoms): 408 to 993 s each on 16 vCPUs (AMD EPYC, Intel Xeon)."]}